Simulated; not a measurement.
{"property": "capture of carriers at a defect's level", "host": "crystalline InGaZnO₄, with Ga and Zn ordered in rows", "formula": "InGaZnO4", "space_group": "P2/m", "defect": "Al on a site of Ga next to a vacancy of O", "symbol": "Al_Ga–v_O", "level": "(+1/0)", "lies_on": "site 2 of O's 4 kinds (1 Ga and 3 In at a mean 2.15 Å in the crystal)", "method": "Every value is calculated by DFT, and not measured, in our plane-wave PAW DFT code. Each is under its method's name: the screened hybrid HSE06; DD-r²SCAN, which is r²SCAN with a share of 1/ε∞ = 0.247 of unscreened exact exchange; the middle-range hybrid HISS; or plain r²SCAN, whose gap is too narrow. The cell has 168 sites, on r²SCAN's lattice, with one mean-value k-point and smooth cutoffs centred on 510 eV (HSE06 and HISS) and 540 eV (DD-r²SCAN and r²SCAN). Each charge's start came from a search of many sites, shapes and spins in r²SCAN and HSE06, on an earlier build. HSE06 relaxed those starts. To find two states that a downhill path joins, one charge's structure is then given the other charge and relaxed. Each method relaxed both states at those spins, and followed each along the line through the minima, with closed shells kept unpolarised. Lower electronic states were searched for at both minima's structures, and not at the other points. The points take a looser SCF tolerance than the default, which moved a test's energy by under 0.2 meV. Where the carrier leaves its orbital on the defect, the difference of the two curves is extended as a straight line. Levels have Kumagai and Oba's correction (Phys. Rev. B 89, 195205), and count from that method's own band edges. The ions beyond the cell are added, as a second vibration that a point charge displaces, to the relaxation energies, Huang–Rhys factors, light, barriers and cross-sections. Cross-sections follow Alkauskas, Yan and Van de Walle (Phys. Rev. B 90, 075202), on each method's anharmonic curves. All take HSE06's electron–phonon coupling with the bands within 26 meV of the edge, uncorrected for the cell's charge, and a point charge's Sommerfeld factor at HSE06's harmonic mean mass. That analysis is by our own code. There is no spin–orbit coupling, dispersion term, vibrational entropy or narrowing of the gap by vibrations.", "lab_check": {"result": "This kind missed most of the marks that were set before it was compared with measurements. Only its levels passed. The figures are HSE06's, mostly for Si, Ge and GaN, and no gate oxide or silicon nitride was checked.", "levels": "Passed in HSE06 and DD-r²SCAN, and missed in the other two. 55 of 57 were found, and missed by 0.13 eV on average (10% of the gap), and by up to 0.67. DD-r²SCAN's missed by 0.13, HISS's by 0.18 and r²SCAN's by 0.28. Differences within a host missed by 0.14 eV, which is 90% of their mean size, though those over 0.2 eV had the right sign in 93% of pairs. The only three in oxides (Ga₂O₃ and ZnO) were all about 0.4 eV too shallow (34 to 71% of their depth). HSE06's gaps of GaN and AlN are 8% too narrow, and the other hybrids' 5 to 16% too wide. Oxides' gaps may be further off.", "relaxation_energies": "Missed. 20 were too large by 0.17 eV on average (53% of the measured mean), as an offset and not a factor, and the other hybrids' were larger still. In GaN about 0.07 eV of that comes from how the measured ones are defined. Changes within a host were good to 28%, and those over 0.1 eV had the right sign in 96% of pairs. Ten phonon energies were 37% too low, largely as they leave out the ions beyond the cell.", "light": "Missed. All 16 energies were too low, by 0.45 eV on average (17%; DD-r²SCAN's missed by 12% and HISS's by 11%) and by up to 1.3 in ZnO, though changes over 0.2 eV within a host all had the right sign. Ten widths in GaN were within 11% on average, but their order was unreliable.", "cross_sections": "Missed badly. 30 of 44 got a value. The 16 that release under three times their relaxation energy were off by a median factor of 10, and by up to 10⁵. The other 14 were off by a median factor of about 6,000, and by up to 10¹⁰ or more, nearly all too low, as were all 7 at attractive centres.", "barriers": "Missed. The cross-sections' own had a value for only 11, which missed by 0.02 eV on average, or as much as their size. Of the 16 classical barriers on the curves, 8 were under 0.1 eV, and the rest were 0.12 to 2.3 eV. So a high barrier or a small cross-section here doesn't show that the real capture is slow."}, "known_error": "A random sample, of 69 levels of 25 defects, was repeated in HSE06 in a cell about twice as large, at one k-point. In gaps over 2 eV the levels moved by 0.3% of the gap on average, the relaxation energies by 1.5% of their mean and the barriers by 5% of theirs. In narrower gaps those were 1.3%, 7% and 27%, the last mostly in a few cases. Cross-sections typically moved under twofold, but at worst by over 10⁵ (in Ge). By the later, fuller set of those repeats, about one in nine distances between the minima, and one in seven Huang–Rhys factors, moved by 10% or more. Searching 26 crossings in all coordinates changed their barriers by about 20% of their mean, and lowered 5 by over 0.1 eV. In a small cell, VASP's HSE06 repeated 172 sums of the two relaxation energies to 0.3% of their mean in the wider gaps, and to 0.5% in the narrower. In one more it ended in another electronic state, and was 55% higher. A barrier that rests on an extended curve is rough. Searching 61 defects again, with three times the random moves, found a lower state at 7 of their 183 stable charges (4%).", "definitions": "Q is the mass-weighted distance along the straight line from the higher charge's minimum (x = 0) to the lower's (x = 1). A charge's relaxation energy is its energy at the other's structure above its own minimum. Its phonon energy is from the cell's curvature along Q about that minimum, and its Huang–Rhys factor counts the phonons in its relaxation. A barrier on the curves is the least classical energy at which the two states meet, with the carrier at its band's edge. Tunnelling or a crossing off the line can make a real activation energy far lower, and a repulsive centre's field adds to it. Marcus's is (released − λ)²/4λ, for the mean relaxation energy λ, where the two are within twofold. A capture is inverted if it releases more than the final charge's relaxation energy. Light's energies are vertical ones, between the level and that band's edge. They're given where they lie in the gap and both charges keep the carrier on the defect, and don't show that it glows. A width is at half height, for a Gaussian. It takes one vibration along the line for all those in the cell, and so is narrower than they would give wherever soft and stiff ones both take part. A cross-section is for direct capture by many phonons alone, into one final structure, and is the coefficient over √(3kT/m), with the density-of-states mass. It leaves out capture through excited or hydrogen-like states, other vibrations, Auger capture and light, so a real one can be far larger. The carrier is taken to be in its band, though many oxides trap holes by themselves. A host's atom between the sites, with an empty site beside it, has sometimes just swung aside by about 1 Å, with its bonds whole. A small v is a vacancy.", "notes_with_values_in_HSE06_unless_they_name_another_method": ["Some of these results are doubtful; see the notes after them."], "band_gap_eV": {"HSE06": 3.02, "DD-r²SCAN": 4.08, "HISS": 4.04, "r²SCAN": 1.79}, "level_above_valence_band_eV": {"HSE06": 2.84, "DD-r²SCAN": 3.49, "HISS": 3.51, "r²SCAN": 1.88}, "distance_between_the_minima_u½Å": {"HSE06": 3.83, "DD-r²SCAN": 3.76, "HISS": 4.0, "r²SCAN": 3.58}, "longest_move_of_an_atom_Å": {"HSE06": 0.21, "DD-r²SCAN": 0.21, "HISS": 0.23, "r²SCAN": 0.19}, "part_of_each_relaxation_energy_from_ions_beyond_the_cell_eV": 0.26, "states": [{"charge": 1, "net_spin_μB": 1, "structure_in_HSE06": "One Al lies 0.36 Å from a 5-fold site of Ga, with 4 O at 1.73 to 1.82 Å. A 4-fold site of O is empty, 2.31 Å from the Al.", "relaxation_energy_eV": {"HSE06": 0.97, "DD-r²SCAN": 1.04, "HISS": 1.15, "r²SCAN": 0.81}, "phonon_energy_meV": {"HSE06": 18, "DD-r²SCAN": 20, "HISS": 20, "r²SCAN": 17}, "Huang_Rhys_factor": {"HSE06": 43.0, "DD-r²SCAN": 42.0, "HISS": 48.0, "r²SCAN": 37.0}}, {"charge": 0, "net_spin_μB": 0, "structure_in_HSE06": "One Al lies 0.36 Å from a 5-fold site of Ga, with 4 O at 1.74 to 1.84 Å. A 4-fold site of O is empty, 2.30 Å from the Al.", "relaxation_is_a_rough_one_from_an_extended_curve_in": "HSE06 and r²SCAN", "relaxation_energy_eV": {"HSE06": 0.71, "DD-r²SCAN": 0.77, "HISS": 0.87, "r²SCAN": 0.56}, "phonon_energy_meV": {"HSE06": 19, "DD-r²SCAN": 21, "HISS": 21, "r²SCAN": 18}, "Huang_Rhys_factor": {"HSE06": 27.0, "DD-r²SCAN": 28.0, "HISS": 33.0, "r²SCAN": 21.0}}], "electron_capture": {"reaction": "Al_Ga–v_O(+1) + e⁻ → Al_Ga–v_O(0)", "centre": "attractive", "energy_released_eV": {"HSE06": 0.18, "DD-r²SCAN": 0.59, "HISS": 0.53, "r²SCAN": -0.09}, "barrier_on_the_curves_eV": {"DD-r²SCAN": 0.02, "HISS": 0.05}, "Marcus's_barrier_eV": {"HSE06": 0.13, "DD-r²SCAN": 0.03, "HISS": 0.06, "r²SCAN": 0.22}, "absorbed_light_that_frees_the_carrier_eV": {"HSE06": 1.15, "DD-r²SCAN": 1.63, "HISS": 1.69, "r²SCAN": 0.72}, "doubts_on_the_cross_section": "A value over 1.7e-13 cm² passes what s-wave scattering allows at 300 K, so it only shows that the capture is very fast.", "direct_multiphonon_cross_section_at_300_K_cm²": {"HSE06": 3.3e-14, "DD-r²SCAN": 2.8e-12, "HISS": 8.2e-13, "r²SCAN": 4.1e-16}, "its_range_among_the_hybrids_in_decades": 1.9, "in_HSE06": {"coupling_eV_per_u½Å": 0.17, "coupling_taken_at": "Al_Ga–v_O(0)", "Sommerfeld_factor_at_300_K": 6.9, "coefficient_at_300_K_cm³_per_s": 7.7e-07, "cross_section_cm²": {"150 K": 5e-15, "450 K": 6.6e-14}, "its_activation_energy_near_300_K_eV": 0.06}}, "hole_capture": {"reaction": "Al_Ga–v_O(0) + h⁺ → Al_Ga–v_O(+1)", "centre": "neutral", "energy_released_eV": {"HSE06": 2.84, "DD-r²SCAN": 3.49, "HISS": 3.51, "r²SCAN": 1.88}, "Marcus's_barrier_eV": {"HSE06": 1.19, "DD-r²SCAN": 1.84, "HISS": 1.54, "r²SCAN": 0.52}, "emitted_light_eV": {"HSE06": 1.87, "DD-r²SCAN": 2.45, "HISS": 2.36, "r²SCAN": 1.07}, "its_width_at_0_K_eV": {"HSE06": 0.44, "DD-r²SCAN": 0.45, "HISS": 0.47, "r²SCAN": 0.42}, "doubts_on_the_cross_section": "The coupling along the line is very weak, as it is where symmetry forbids it, so other vibrations, or a band just past the edge, may carry the capture.", "direct_multiphonon_cross_section_at_300_K_cm²": {"HSE06": "under 1e-24", "DD-r²SCAN": "under 1e-24", "HISS": "under 1e-24", "r²SCAN": 3.6e-22}, "in_HSE06": {"coupling_eV_per_u½Å": 0.0005, "coupling_taken_at": "Al_Ga–v_O(0)", "Sommerfeld_factor_at_300_K": 1.0}}, "agreement_between_methods": {"the_level_lies": {"in the gap's upper half": "HSE06, DD-r²SCAN and HISS", "outside the gap": "r²SCAN"}, "the_lower_barrier_on_the_curves_is": {"the electron's": "HSE06, DD-r²SCAN, HISS and r²SCAN"}, "the_electron's_capture_is": {"not inverted": "HSE06, DD-r²SCAN, HISS and r²SCAN"}, "the_hole's_capture_is": {"inverted": "HSE06, DD-r²SCAN, HISS and r²SCAN"}, "range_of_λ_among_the_hybrids_as_percent_of_its_mean": 19}, "atoms_in_HSE06": {"orbital_that_takes_the_carrier": "By Löwdin's projections at x = 0.5 and one k-point, which can make like atoms differ, it has 16% on In1 (mostly p), 15% on In2 (mostly p), 8% on In3 (mostly p), 6% on O6 (mostly p), 6% on O7 (mostly p) and 6% on O5 (mostly p), and 9% on the half of the atoms that is furthest from the defect.", "bonds_and_near_distances_that_change_most_Å_from_+1_to_0": ["In2–In1 3.339 → 3.043", "In3–In2 3.442 → 3.224", "In2–Al1 4.025 → 3.817", "In1–O8 2.162 → 2.283", "O9–In2 2.160 → 2.280", "Zn1–O10 2.371 → 2.294", "Ga1–O11 2.137 → 2.214", "Ga2–O12 2.132 → 2.209", "In2–O7 2.198 → 2.270"], "shortest_distances_between_a_vacancy's_neighbours_Å": ["In–In 3.34 → 3.04 (3.30 in the perfect crystal)", "In–In 3.43 → 3.23 (3.32 in the perfect crystal)", "In–In 3.44 → 3.22 (3.32 in the perfect crystal)", "In–Al 4.01 → 3.82 (3.61 in the perfect crystal)", "In–Al 4.02 → 3.82 (3.61 in the perfect crystal)", "In–Al 4.03 → 3.97 (3.63 in the perfect crystal)"], "columns": "atom | place at x = 0, in Å from the defect's middle | move to x = 1, in Å | moments at x = 0 and 1, in μB | Bader charges likewise", "nearest_atoms": ["Al1 | 0.01 0.01 -1.15 | -0.01 -0.01 0.01 | 0.04 0.00 | 2.55 2.55", "O1 | 1.46 0.84 -0.73 | 0.02 0.01 -0.11 | 0.02 0.00 | -1.52 -1.52", "O2 | 0.03 -1.75 -0.88 | 0.00 -0.01 -0.04 | 0.01 0.00 | -1.51 -1.51", "O3 | -1.50 0.90 -0.88 | -0.01 0.00 -0.03 | 0.01 0.00 | -1.51 -1.51", "O4 | 0.07 0.04 -2.98 | -0.02 -0.01 0.00 | 0.00 0.00 | -1.46 -1.46", "In1 | -1.69 0.94 2.35 | 0.13 -0.09 -0.12 | 0.17 0.00 | 1.73 1.50", "In2 | -0.03 -1.95 2.36 | -0.01 0.17 -0.13 | 0.16 0.00 | 1.74 1.50", "In3 | 1.74 1.00 2.35 | -0.08 -0.05 -0.01 | 0.10 0.00 | 1.84 1.77", "O5 | 1.61 -0.93 3.27 | 0.06 -0.04 0.07 | 0.06 0.00 | -1.29 -1.30", "O6 | 0.00 1.87 3.27 | 0.00 0.06 0.07 | 0.06 0.00 | -1.29 -1.30", "O8 | -3.32 1.90 3.41 | 0.06 -0.04 -0.03 | 0.00 0.00 | -1.33 -1.33", "O9 | -0.01 -3.84 3.41 | 0.00 0.08 -0.04 | 0.00 0.00 | -1.33 -1.33", "O10 | -0.05 -1.95 5.52 | -0.01 0.01 0.07 | 0.00 0.00 | -1.34 -1.34", "Ga1 | -3.32 1.90 5.35 | 0.02 -0.02 -0.05 | 0.00 0.00 | 1.99 1.98", "Ga2 | -0.02 -3.83 5.36 | 0.00 0.03 -0.05 | 0.00 0.00 | 1.99 1.99", "Zn1 | 0.03 -1.90 7.89 | 0.00 -0.01 -0.01 | 0.00 0.00 | 1.36 1.36", "O11 | -3.34 1.88 7.49 | -0.01 0.00 0.03 | 0.00 0.00 | -1.34 -1.34", "O12 | -0.04 -3.84 7.49 | 0.00 -0.01 0.02 | 0.00 0.00 | -1.34 -1.34"]}, "curves_in_HSE06": {"columns": "x | Q in u½Å | the cell's energy in eV above its own minimum, of Al_Ga–v_O(+1) | of Al_Ga–v_O(0). Brackets mark a point that the curve leaves out, as one charge's electrons are changing their state there or before it, and a dash one that wasn't obtained.", "points": ["-2.35 | -9.01 | 2.619 | –", "-2.06 | -7.87 | 1.820 | –", "-1.17 | -4.49 | 0.492 | (1.132)", "-0.47 | -1.79 | 0.105 | (0.674)", "0.00 | 0.00 | 0.000 | (0.412)", "0.25 | 0.96 | 0.039 | 0.267", "0.50 | 1.91 | 0.165 | 0.135", "0.75 | 2.87 | 0.386 | 0.038", "1.00 | 3.83 | 0.708 | 0.000", "1.49 | 5.72 | 1.653 | 0.185", "1.87 | 7.18 | 2.658 | 0.624", "2.28 | 8.71 | 3.970 | 1.418", "2.68 | 10.28 | (5.446) | 2.619"]}, "host_crystal": {"primitive_cell_Å": ["6.6346 0.0248 0.0275", "-1.6479 2.8543 0.0000", "1.6985 0.9806 8.6074"], "supercell_matrix": [[-2, -3, 1], [0, 3, -1], [-1, -3, -1]], "nearest_image_Å": 13.2, "means_over_directions_in_r²SCAN": {"optical_permittivity": 4.05, "static_permittivity": 11.9, "mean_longitudinal_optical_phonon_meV": 70}, "masses_of_one_band_and_valley_in_HSE06": {"electron": {"density_of_states": 0.25, "harmonic_mean": 0.25}, "hole": {"density_of_states": 2.1, "harmonic_mean": 1.7}}}, "notes_on_the_results": {"notes_with_values_in_HSE06_unless_they_name_another_method": ["Al_Ga–v_O(+1) is never the lowest charge (a negative U), by at least 0.31 eV: +2 and 0 are equal at 2.57 eV from the valence band's edge, though their lowest states and its own aren't all on one kind of site.", "This Al_Ga–v_O(0) lies 0.58 eV above the lowest that was found at that charge, which lies on site 1 of O's 4 kinds (2 Ga and 2 Zn at a mean 1.99 Å in the crystal). The level between the two charges' lowest states, which needs a change of site, is at 2.26 eV from the valence band's edge.", "In the search for starts this pair at +1 lay above its separated parts at every Fermi level, so there it isn't bound, and would last only while they can't move.", "In r²SCAN the level lies outside the gap, so one of the two charges would give up its carrier to a band."]}, "run_times": ["HSE06 relaxation and search for lower electronic states in our DFT code, 4 runs (167 atoms): 21 to 34 s each on one H200.", "HSE06 in our DFT code: both charges' relaxations, the points of both curves, and the searches for lower electronic states (167 atoms): 174 s on one H200.", "HSE06 relaxation of the perfect supercell, and band edges in the primitive cell, in our DFT code (168 atoms): 20 s on one H200.", "HSE06 electron–phonon couplings with the band edges in our DFT code (167 atoms): 136 s on one H200.", "DD-r²SCAN in our DFT code: both charges' relaxations, the points of both curves, and the searches for lower electronic states (167 atoms): 251 s on one H200.", "DD-r²SCAN relaxation of the perfect supercell, and band edges in the primitive cell, in our DFT code (168 atoms): 27 s on one H200.", "HISS in our DFT code: both charges' relaxations, the points of both curves, and the searches for lower electronic states (167 atoms): 286 s on one H200.", "HISS relaxation of the perfect supercell, and band edges in the primitive cell, in our DFT code (168 atoms): 41 s on one H200.", "r²SCAN in our DFT code: both charges' relaxations, the points of both curves, and the searches for lower electronic states (167 atoms): 754 s on 32 vCPUs (AMD EPYC).", "r²SCAN relaxation of the perfect supercell, and band edges in the primitive cell, in our DFT code (168 atoms): 18 s on 32 vCPUs (AMD EPYC)."]}